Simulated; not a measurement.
{"material": "amorphous Mg₀.₈Al₀.₂O₁.₁ on Ge", "family": "amorphous insulators on silicon, germanium and other cubic channels", "design": {"channel": "Ge", "host": "Mg", "guest": "Al", "share": 0.2, "nitrogen": 0}, "what": "one periodic stack of amorphous Mg₀.₈Al₀.₂O₁.₁ and Ge(001), with two interfaces", "formula": "Al16Mg64Ge88O104", "method": "A stack is periodic, with two abrupt interfaces on Ge(001), and has no native oxide, interlayer, hydrogen or fixed charge. The insulator has just enough extra anions to take the electrons of the faces' cut bonds. The insulator was melted and quenched between the faces by the learned potential PET-MAD, with every mass set to 25 u, under restraints that keep the channel whole, its back bonds free of anions, the anions apart and the film unpolarised. Then r²SCAN relaxed it for up to about eight steps at one k-point, with the channel's inner planes held, and lined up the two sides by the potentials at their atoms. The insulator's edges are medians over 6 cells of the glass alone, which PET-MAD quenched and r²SCAN relaxed. They are from PBE0 with 1/ε∞ of exact exchange, in one snapshot of PET-MAD's zero-point and 300 K vibrations. The channel's edges are HSE06's at r²SCAN's lattice, with the valence edge raised as spin–orbit coupling raises r²SCAN's. The code is our DFT code, but for the channel's lattice and spin–orbit shift and the glass's ε∞, which are VASP's.", "check_against_measurements": {"summary": "This method failed its check, against internal photoemission from one group on 12 channels and photoemission from seven groups on silicon. Between channels, a change in the insulator's conduction edge over the channel's valence edge was 0.68 eV off (root mean square), where 0.5 was allowed and predicting no change gives 0.70. A change of insulator was 0.69 eV off for electrons, against 0.64, and 0.87 for holes, against 0.92. Without silica, both were about twice as far off as predicting no change. Against internal photoemission, the conduction edges of insulators other than silica lay 0.5 eV too low on silicon, on average, and 0.5 eV too high on germanium. Barriers for holes were 0.7 eV too high on average, and Al₂O₃'s and HfO₂'s on silicon 0.9 to 2.3 eV too high. Nine of the alloy channels weren't compared, SiGe among them. The channel's gap, which the barrier for electrons subtracts, is unchecked, as are the density, the permittivity and the bonds.", "properties": {}}, "caveats": ["The potential feels no long-range field, and it sets where the ions near the interface end up, and so the interface's dipole. Melting eight pairs again in r²SCAN moved their mean barriers by up to 0.7 eV, and the standard errors leave that out.", "A stack has a gap if r²SCAN gives it over 0.3 eV at its one k-point. The others are averaged in, and the mean is unsound if they are the majority.", "By our own rule, a cell is partly crystallised if its cations' strongest Bragg peak is over half a perfect crystal's. Glassy ones have 0.15 to 0.4 of it, and some lie between.", "The hybrid's gaps of these glasses can miss those of real films by about 2 eV either way. Silica's is 9.9 eV against a measured 8.9 (Afanas'ev and Stesmans, 2000)."], "this_stack": {"electron_barrier_ev": 2.589, "hole_barrier_ev": 2.862, "r2scan_gap_at_one_k_point_ev": 0.991}, "mean_of_all_stacks": {"electron_barrier_ev": 2.696, "hole_barrier_ev": 2.753, "percent_with_a_gap": 80.0}, "partly_crystallised": false, "strongest_bragg_peak_of_the_cations": 0.164, "mean_atom_of_the_channel_faces": {"bonds_to_insulator_anions": 2.062, "bonds_to_insulator_cations": 0.188, "bonds_along_the_face": 0.0, "share_with_under_four_bonds": 0.0}, "largest_force_left_ev_angstrom": 0.058, "quench_ps": 14.4, "structure_from_learned_potential": {"lattice_angstrom": [[11.361, 0.0, 0.0], [0.0, 11.361, 0.0], [0.0, 0.0, 33.508]], "sites_fractional": [["Ge", 0.9815, 0.9682, 0.4251], ["Ge", 0.2744, 0.2817, 0.421], ["Ge", 0.0189, 0.5297, 0.4234], ["Ge", 0.2311, 0.7341, 0.4246], ["Ge", 0.5187, 0.0257, 0.4274], ["Ge", 0.7236, 0.2443, 0.4247], ["Ge", 0.4768, 0.4907, 0.4094], ["Ge", 0.7637, 0.7677, 0.4255], ["Ge", 0.1239, 0.3823, 0.3812], ["Ge", 0.3739, 0.1242, 0.3832], ["Ge", 0.1183, 0.8683, 0.3808], ["Ge", 0.3596, 0.6335, 0.3764], ["Ge", 0.6224, 0.3702, 0.3765], ["Ge", 0.8739, 0.1259, 0.3871], ["Ge", 0.6231, 0.8801, 0.3842], ["Ge", 0.8731, 0.6301, 0.3817], ["Ge", 0.998, 0.2483, 0.3419], ["Ge", 0.2474, 0.9978, 0.3411], ["Ge", 0.9979, 0.7475, 0.3377], ["Ge", 0.2451, 0.4996, 0.3366], ["Ge", 0.4959, 0.2443, 0.3376], ["Ge", 0.7519, 0.003, 0.3412], ["Ge", 0.501, 0.7541, 0.34], ["Ge", 0.7514, 0.5007, 0.3394], ["Ge", 0.125, 0.125, 0.2967], ["Ge", 0.375, 0.375, 0.2967], ["Ge", 0.125, 0.625, 0.2967], ["Ge", 0.375, 0.875, 0.2967], ["Ge", 0.625, 0.125, 0.2967], ["Ge", 0.875, 0.375, 0.2967], ["Ge", 0.625, 0.625, 0.2967], ["Ge", 0.875, 0.875, 0.2967], ["Ge", 0.0, 0.0, 0.2543], ["Ge", 0.25, 0.25, 0.2543], ["Ge", 0.0, 0.5, 0.2543], ["Ge", 0.25, 0.75, 0.2543], ["Ge", 0.5, 0.0, 0.2543], ["Ge", 0.75, 0.25, 0.2543], ["Ge", 0.5, 0.5, 0.2543], ["Ge", 0.75, 0.75, 0.2543], ["Ge", 0.125, 0.375, 0.2119], ["Ge", 0.375, 0.125, 0.2119], ["Ge", 0.125, 0.875, 0.2119], ["Ge", 0.375, 0.625, 0.2119], ["Ge", 0.625, 0.375, 0.2119], ["Ge", 0.875, 0.125, 0.2119], ["Ge", 0.625, 0.875, 0.2119], ["Ge", 0.875, 0.625, 0.2119], ["Ge", 0.0, 0.25, 0.1695], ["Ge", 0.25, 0.0, 0.1695], ["Ge", 0.0, 0.75, 0.1695], ["Ge", 0.25, 0.5, 0.1695], ["Ge", 0.5, 0.25, 0.1695], ["Ge", 0.75, 0.0, 0.1695], ["Ge", 0.5, 0.75, 0.1695], ["Ge", 0.75, 0.5, 0.1695], ["Ge", 0.125, 0.125, 0.1271], ["Ge", 0.375, 0.375, 0.1271], ["Ge", 0.125, 0.625, 0.1271], ["Ge", 0.375, 0.875, 0.1271], ["Ge", 0.625, 0.125, 0.1271], ["Ge", 0.875, 0.375, 0.1271], ["Ge", 0.625, 0.625, 0.1271], ["Ge", 0.875, 0.875, 0.1271], ["Ge", 0.0083, 0.994, 0.085], ["Ge", 0.2588, 0.2438, 0.0817], ["Ge", 0.0041, 0.4966, 0.0865], ["Ge", 0.2574, 0.7417, 0.0864], ["Ge", 0.5042, 0.9969, 0.0799], ["Ge", 0.7572, 0.2444, 0.0861], ["Ge", 0.5044, 0.4947, 0.0824], ["Ge", 0.7476, 0.7507, 0.0816], ["Ge", 0.1356, 0.3815, 0.043], ["Ge", 0.3819, 0.1209, 0.0344], ["Ge", 0.1363, 0.8654, 0.0457], ["Ge", 0.3767, 0.624, 0.0402], ["Ge", 0.6262, 0.3552, 0.0435], ["Ge", 0.8907, 0.1247, 0.0443], ["Ge", 0.6305, 0.8731, 0.0322], ["Ge", 0.8751, 0.6131, 0.0452], ["Ge", 0.9987, 0.2709, 0.0025], ["Ge", 0.2645, 0.9632, 0.9975], ["Ge", 0.0139, 0.7301, 0.0079], ["Ge", 0.2269, 0.5247, 0.9962], ["Ge", 0.5262, 0.2363, 0.9897], ["Ge", 0.7621, 0.0272, 0.9965], ["Ge", 0.4738, 0.756, 0.9914], ["Ge", 0.7754, 0.4624, 0.0048], ["Mg", 0.0909, 0.8858, 0.5196], ["O", 0.5783, 0.0036, 0.8879], ["O", 0.1095, 0.3296, 0.7593], ["O", 0.8337, 0.9391, 0.6506], ["O", 0.2539, 0.4711, 0.9459], ["Mg", 0.1546, 0.7165, 0.5945], ["O", 0.7585, 0.3241, 0.4675], ["Mg", 0.8189, 0.8245, 0.514], ["O", 0.3356, 0.9556, 0.8627], ["Al", 0.5027, 0.4212, 0.7038], ["Mg", 0.5598, 0.7183, 0.7871], ["Mg", 0.4608, 0.0371, 0.6199], ["O", 0.7076, 0.2641, 0.68], ["Al", 0.8636, 0.109, 0.7675], ["O", 0.9219, 0.168, 0.5857], ["O", 0.5135, 0.8826, 0.6072], ["Mg", 0.1586, 0.1299, 0.9237], ["O", 0.7194, 0.7223, 0.4737], ["O", 0.7341, 0.5135, 0.9579], ["Mg", 0.6532, 0.1266, 0.9218], ["O", 0.4608, 0.106, 0.5631], ["O", 0.3812, 0.7274, 0.7742], ["Mg", 0.669, 0.9094, 0.6334], ["Mg", 0.0062, 0.3099, 0.5616], ["O", 0.6149, 0.3455, 0.8247], ["Mg", 0.4718, 0.8445, 0.8695], ["Mg", 0.5743, 0.1036, 0.5134], ["Mg", 0.5317, 0.2234, 0.7877], ["Al", 0.4369, 0.2599, 0.558], ["Al", 0.5862, 0.1703, 0.6882], ["O", 0.2689, 0.5864, 0.6093], ["Al", 0.964, 0.8124, 0.8479], ["O", 0.4903, 0.5371, 0.8186], ["O", 0.4509, 0.4539, 0.8953], ["O", 0.2995, 0.1055, 0.6269], ["Mg", 0.5844, 0.3511, 0.6326], ["O", 0.7707, 0.2506, 0.8976], ["O", 0.1108, 0.6275, 0.9787], ["O", 0.1443, 0.1241, 0.8178], ["Al", 0.8228, 0.4285, 0.5911], ["Mg", 0.1055, 0.3972, 0.9232], ["O", 0.3523, 0.7122, 0.872], ["Mg", 0.0523, 0.466, 0.73], ["O", 0.9981, 0.6107, 0.7575], ["O", 0.2253, 0.9996, 0.5256], ["O", 0.8826, 0.685, 0.8418], ["Mg", 0.953, 0.5563, 0.6481], ["O", 0.2587, 0.5362, 0.7721], ["Mg", 0.9419, 0.0375, 0.6933], ["O", 0.6123, 0.0746, 0.6475], ["Mg", 0.7662, 0.8427, 0.7072], ["Mg", 0.5736, 0.5104, 0.9399], ["O", 0.74, 0.1227, 0.5291], ["Al", 0.5542, 0.7817, 0.5714], ["O", 0.5357, 0.2813, 0.5174], ["Mg", 0.9165, 0.3351, 0.4882], ["Mg", 0.8456, 0.7074, 0.5825], ["Mg", 0.3792, 0.7321, 0.6301], ["O", 0.7072, 0.8008, 0.5629], ["O", 0.6235, 0.135, 0.4434], ["O", 0.4814, 0.9947, 0.4772], ["O", 0.4609, 0.7672, 0.5276], ["O", 0.374, 0.6932, 0.6929], ["Al", 0.5561, 0.4541, 0.8573], ["O", 0.6112, 0.7963, 0.8381], ["Mg", 0.3018, 0.0529, 0.8162], ["O", 0.1479, 0.7209, 0.5343], ["Mg", 0.2278, 0.9605, 0.6504], ["O", 0.7909, 0.0108, 0.7336], ["Mg", 0.3049, 0.668, 0.5171], ["O", 0.4563, 0.3728, 0.5926], ["Mg", 0.9716, 0.3069, 0.7946], ["Mg", 0.1348, 0.6739, 0.7884], ["O", 0.5804, 0.4912, 0.6658], ["O", 0.3592, 0.9553, 0.6898], ["O", 0.9483, 0.7889, 0.9651], ["O", 0.0204, 0.0722, 0.8984], ["O", 0.15, 0.7831, 0.7383], ["O", 0.8707, 0.9345, 0.8434], ["Mg", 0.5076, 0.4329, 0.4912], ["Mg", 0.6333, 0.9914, 0.7579], ["O", 0.9666, 0.4113, 0.6093], ["O", 0.7026, 0.5813, 0.7928], ["O", 0.1655, 0.9956, 0.9588], ["O", 0.0782, 0.9845, 0.4646], ["O", 0.9554, 0.4926, 0.4697], ["O", 0.0096, 0.0573, 0.7502], ["Mg", 0.2452, 0.3778, 0.5084], ["Mg", 0.1123, 0.9269, 0.7678], ["O", 0.1152, 0.4381, 0.54], ["O", 0.21, 0.2554, 0.4674], ["O", 0.8936, 0.6683, 0.5288], ["Al", 0.3665, 0.5989, 0.739], ["O", 0.5197, 0.1036, 0.7324], ["Mg", 0.3589, 0.5947, 0.9133], ["O", 0.3887, 0.3833, 0.4384], ["O", 0.49, 0.182, 0.9387], ["O", 0.5202, 0.6543, 0.5998], ["O", 0.0915, 0.8387, 0.8167], ["O", 0.8517, 0.2587, 0.7511], ["Mg", 0.9986, 0.9314, 0.9336], ["O", 0.5523, 0.3564, 0.7493], ["Mg", 0.7399, 0.2271, 0.8383], ["O", 0.8841, 0.3633, 0.9829], ["Mg", 0.8721, 0.5807, 0.795], ["O", 0.7165, 0.3175, 0.5972], ["O", 0.1339, 0.3738, 0.8669], ["Mg", 0.4831, 0.5235, 0.5663], ["Al", 0.3637, 0.0672, 0.7253], ["O", 0.9865, 0.7292, 0.6164], ["Mg", 0.6485, 0.6165, 0.6369], ["O", 0.3044, 0.7774, 0.4678], ["Mg", 0.7052, 0.2935, 0.5357], ["O", 0.2813, 0.9894, 0.7629], ["Mg", 0.784, 0.5513, 0.5076], ["O", 0.3697, 0.8653, 0.9731], ["O", 0.0505, 0.8071, 0.8934], ["Al", 0.0422, 0.6973, 0.716], ["Mg", 0.0079, 0.6698, 0.9258], ["Mg", 0.4166, 0.0736, 0.8985], ["O", 0.6734, 0.5225, 0.8829], ["O", 0.4793, 0.2774, 0.6738], ["O", 0.4894, 0.3824, 0.9721], ["Mg", 0.3854, 0.3255, 0.9268], ["O", 0.7952, 0.567, 0.6124], ["O", 0.4851, 0.6602, 0.9494], ["Mg", 0.0331, 0.3147, 0.6512], ["Mg", 0.2097, 0.8142, 0.8645], ["Mg", 0.2412, 0.4232, 0.5877], ["O", 0.8906, 0.168, 0.8169], ["O", 0.3487, 0.4563, 0.7082], ["O", 0.6574, 0.0923, 0.8056], ["O", 0.6649, 0.7621, 0.666], ["Mg", 0.0423, 0.5864, 0.5183], ["Al", 0.8443, 0.2954, 0.7013], ["O", 0.9387, 0.4481, 0.822], ["O", 0.3588, 0.2273, 0.8025], ["Mg", 0.8089, 0.4381, 0.9093], ["O", 0.1966, 0.3609, 0.6421], ["Mg", 0.905, 0.1714, 0.9228], ["O", 0.1314, 0.6237, 0.4452], ["O", 0.919, 0.7616, 0.6948], ["O", 0.9263, 0.1937, 0.6711], ["O", 0.2771, 0.1943, 0.7184], ["O", 0.6172, 0.532, 0.5254], ["Mg", 0.309, 0.2457, 0.6624], ["Mg", 0.248, 0.522, 0.6638], ["Mg", 0.3614, 0.9058, 0.5045], ["O", 0.526, 0.5737, 0.7403], ["Mg", 0.5655, 0.6712, 0.4926], ["O", 0.3654, 0.504, 0.52], ["Mg", 0.3165, 0.8306, 0.7297], ["O", 0.9313, 0.9452, 0.5332], ["Mg", 0.7144, 0.659, 0.8488], ["Al", 0.5898, 0.4785, 0.7807], ["O", 0.0976, 0.5841, 0.6848], ["Mg", 0.2793, 0.0941, 0.5699], ["O", 0.8367, 0.0268, 0.9495], ["Mg", 0.1362, 0.1206, 0.4934], ["O", 0.9898, 0.1975, 0.5119], ["O", 0.6664, 0.1477, 0.9815], ["Mg", 0.2858, 0.3573, 0.7564], ["O", 0.8458, 0.4055, 0.5383], ["Mg", 0.2331, 0.2565, 0.845], ["Mg", 0.5489, 0.7167, 0.7052], ["O", 0.2811, 0.2648, 0.5516], ["Mg", 0.333, 0.6087, 0.8232], ["O", 0.1505, 0.611, 0.8424], ["O", 0.9794, 0.5101, 0.9048], ["Mg", 0.1479, 0.1619, 0.7583], ["O", 0.8708, 0.8699, 0.4462], ["O", 0.9293, 0.4214, 0.6904], ["O", 0.0661, 0.9434, 0.6671], ["O", 0.5408, 0.5578, 0.4504], ["Al", 0.9593, 0.8453, 0.6507], ["Mg", 0.6944, 0.9534, 0.8456], ["O", 0.2559, 0.8386, 0.6124], ["Al", 0.0486, 0.4981, 0.8545], ["Mg", 0.9985, 0.0607, 0.8426], ["Mg", 0.7972, 0.1704, 0.6282], ["Al", 0.8902, 0.0943, 0.5407], ["O", 0.0534, 0.25, 0.9518], ["O", 0.2914, 0.2019, 0.898], ["O", 0.6215, 0.8252, 0.7445]]}, "structure_after_r2scan": {"lattice_angstrom": [[11.361, 0.0, 0.0], [0.0, 11.361, 0.0], [0.0, 0.0, 33.508]], "sites_fractional": [["Ge", 0.9791, 0.9724, 0.4247], ["Ge", 0.2747, 0.2851, 0.4215], ["Ge", 0.0194, 0.5315, 0.4235], ["Ge", 0.2285, 0.7383, 0.4242], ["Ge", 0.5186, 0.0285, 0.4271], ["Ge", 0.7206, 0.2477, 0.4248], ["Ge", 0.4757, 0.4965, 0.4101], ["Ge", 0.7652, 0.7697, 0.4244], ["Ge", 0.1246, 0.3839, 0.3816], ["Ge", 0.3732, 0.1271, 0.3838], ["Ge", 0.116, 0.8727, 0.3807], ["Ge", 0.3585, 0.6365, 0.3765], ["Ge", 0.62, 0.3747, 0.3772], ["Ge", 0.8718, 0.1302, 0.3873], ["Ge", 0.6224, 0.8813, 0.3844], ["Ge", 0.874, 0.6304, 0.3817], ["Ge", 0.9988, 0.2494, 0.3412], ["Ge", 0.2483, 0.9993, 0.3405], ["Ge", 0.9988, 0.7482, 0.3374], ["Ge", 0.2456, 0.5008, 0.3364], ["Ge", 0.4964, 0.2458, 0.3377], ["Ge", 0.7519, 0.0038, 0.3409], ["Ge", 0.5013, 0.7546, 0.3394], ["Ge", 0.7515, 0.5009, 0.3389], ["Ge", 0.125, 0.125, 0.2967], ["Ge", 0.375, 0.375, 0.2967], ["Ge", 0.125, 0.625, 0.2967], ["Ge", 0.375, 0.875, 0.2967], ["Ge", 0.625, 0.125, 0.2967], ["Ge", 0.875, 0.375, 0.2967], ["Ge", 0.625, 0.625, 0.2967], ["Ge", 0.875, 0.875, 0.2967], ["Ge", 0.0, 0.0, 0.2543], ["Ge", 0.25, 0.25, 0.2543], ["Ge", 0.0, 0.5, 0.2543], ["Ge", 0.25, 0.75, 0.2543], ["Ge", 0.5, 0.0, 0.2543], ["Ge", 0.75, 0.25, 0.2543], ["Ge", 0.5, 0.5, 0.2543], ["Ge", 0.75, 0.75, 0.2543], ["Ge", 0.125, 0.375, 0.2119], ["Ge", 0.375, 0.125, 0.2119], ["Ge", 0.125, 0.875, 0.2119], ["Ge", 0.375, 0.625, 0.2119], ["Ge", 0.625, 0.375, 0.2119], ["Ge", 0.875, 0.125, 0.2119], ["Ge", 0.625, 0.875, 0.2119], ["Ge", 0.875, 0.625, 0.2119], ["Ge", 0.0, 0.25, 0.1695], ["Ge", 0.25, 0.0, 0.1695], ["Ge", 0.0, 0.75, 0.1695], ["Ge", 0.25, 0.5, 0.1695], ["Ge", 0.5, 0.25, 0.1695], ["Ge", 0.75, 0.0, 0.1695], ["Ge", 0.5, 0.75, 0.1695], ["Ge", 0.75, 0.5, 0.1695], ["Ge", 0.125, 0.125, 0.1271], ["Ge", 0.375, 0.375, 0.1271], ["Ge", 0.125, 0.625, 0.1271], ["Ge", 0.375, 0.875, 0.1271], ["Ge", 0.625, 0.125, 0.1271], ["Ge", 0.875, 0.375, 0.1271], ["Ge", 0.625, 0.625, 0.1271], ["Ge", 0.875, 0.875, 0.1271], ["Ge", 0.006, 0.9959, 0.0861], ["Ge", 0.2567, 0.2454, 0.0828], ["Ge", 0.0011, 0.4987, 0.087], ["Ge", 0.2551, 0.7433, 0.0869], ["Ge", 0.5018, 0.9982, 0.0804], ["Ge", 0.7552, 0.2469, 0.0866], ["Ge", 0.5028, 0.4956, 0.0835], ["Ge", 0.7453, 0.7523, 0.0827], ["Ge", 0.1318, 0.382, 0.0442], ["Ge", 0.3773, 0.1235, 0.0354], ["Ge", 0.1318, 0.8676, 0.0469], ["Ge", 0.3735, 0.6231, 0.0413], ["Ge", 0.6229, 0.358, 0.0442], ["Ge", 0.8868, 0.1246, 0.0452], ["Ge", 0.6273, 0.8739, 0.033], ["Ge", 0.8708, 0.6156, 0.0459], ["Ge", 0.9929, 0.2727, 0.0047], ["Ge", 0.2577, 0.9676, 0.9995], ["Ge", 0.0086, 0.7343, 0.0097], ["Ge", 0.2201, 0.5284, 0.9986], ["Ge", 0.517, 0.2417, 0.9918], ["Ge", 0.754, 0.0319, 0.9985], ["Ge", 0.4666, 0.7586, 0.994], ["Ge", 0.7696, 0.4658, 0.0061], ["Mg", 0.0872, 0.8894, 0.5199], ["O", 0.5638, 0.0048, 0.8922], ["O", 0.1014, 0.3374, 0.7619], ["O", 0.8274, 0.9446, 0.6529], ["O", 0.2468, 0.4754, 0.9488], ["Mg", 0.1487, 0.7215, 0.5953], ["O", 0.7559, 0.328, 0.4673], ["Mg", 0.8178, 0.8271, 0.5127], ["O", 0.3212, 0.9634, 0.8653], ["Al", 0.4914, 0.4284, 0.705], ["Mg", 0.5482, 0.7281, 0.7889], ["Mg", 0.4615, 0.0473, 0.6177], ["O", 0.6952, 0.2759, 0.6827], ["Al", 0.8619, 0.118, 0.7661], ["O", 0.9148, 0.1726, 0.5863], ["O", 0.523, 0.8979, 0.605], ["Mg", 0.1492, 0.1333, 0.9245], ["O", 0.7212, 0.7216, 0.4723], ["O", 0.7281, 0.5128, 0.9588], ["Mg", 0.6415, 0.1309, 0.9236], ["O", 0.4561, 0.1136, 0.562], ["O", 0.3698, 0.7367, 0.7772], ["Mg", 0.661, 0.9201, 0.6383], ["Mg", 0.9996, 0.315, 0.5625], ["O", 0.6029, 0.3482, 0.8277], ["Mg", 0.4579, 0.8517, 0.8718], ["Mg", 0.5711, 0.1094, 0.5127], ["Mg", 0.5162, 0.231, 0.79], ["Al", 0.433, 0.2671, 0.5576], ["Al", 0.5755, 0.1803, 0.69], ["O", 0.2582, 0.588, 0.6121], ["Al", 0.9496, 0.8179, 0.8503], ["O", 0.4788, 0.5421, 0.821], ["O", 0.4428, 0.4597, 0.898], ["O", 0.2977, 0.107, 0.627], ["Mg", 0.5778, 0.3593, 0.6342], ["O", 0.76, 0.2531, 0.8991], ["O", 0.1059, 0.6317, 0.9815], ["O", 0.1289, 0.1372, 0.8205], ["Al", 0.8156, 0.4357, 0.5913], ["Mg", 0.0971, 0.4034, 0.9259], ["O", 0.3398, 0.7193, 0.8748], ["Mg", 0.0374, 0.4689, 0.7315], ["O", 0.9859, 0.6141, 0.7597], ["O", 0.2217, 0.0038, 0.5257], ["O", 0.8714, 0.6881, 0.8449], ["Mg", 0.9432, 0.563, 0.6488], ["O", 0.2494, 0.5451, 0.7747], ["Mg", 0.9384, 0.044, 0.6918], ["O", 0.6062, 0.0863, 0.6492], ["Mg", 0.759, 0.8489, 0.7103], ["Mg", 0.5667, 0.5146, 0.941], ["O", 0.736, 0.1292, 0.5292], ["Al", 0.5506, 0.7886, 0.5714], ["O", 0.5315, 0.2877, 0.517], ["Mg", 0.9128, 0.3383, 0.4885], ["Mg", 0.8393, 0.7108, 0.5817], ["Mg", 0.3678, 0.7234, 0.6323], ["O", 0.7005, 0.7936, 0.5576], ["O", 0.6219, 0.138, 0.4437], ["O", 0.4801, 0.9968, 0.4768], ["O", 0.4556, 0.7715, 0.5279], ["O", 0.3644, 0.7019, 0.6955], ["Al", 0.5457, 0.459, 0.859], ["O", 0.5964, 0.8009, 0.8409], ["Mg", 0.2858, 0.0612, 0.8188], ["O", 0.1456, 0.725, 0.535], ["Mg", 0.2259, 0.9616, 0.6508], ["O", 0.7812, 0.0185, 0.7362], ["Mg", 0.3023, 0.6732, 0.517], ["O", 0.4542, 0.3786, 0.5926], ["Mg", 0.9656, 0.3093, 0.7978], ["Mg", 0.1236, 0.6772, 0.7897], ["O", 0.5698, 0.5003, 0.6676], ["O", 0.3494, 0.9599, 0.6928], ["O", 0.9414, 0.7928, 0.9674], ["O", 0.0102, 0.0769, 0.9], ["O", 0.1385, 0.7866, 0.741], ["O", 0.8537, 0.9381, 0.8494], ["Mg", 0.5022, 0.4399, 0.4916], ["Mg", 0.6233, 0.0018, 0.7604], ["O", 0.9588, 0.4185, 0.6097], ["O", 0.6921, 0.5863, 0.7955], ["O", 0.1604, 0.0014, 0.9607], ["O", 0.0752, 0.988, 0.4644], ["O", 0.957, 0.4942, 0.47], ["O", 0.0044, 0.0653, 0.7494], ["Mg", 0.2393, 0.3822, 0.5093], ["Mg", 0.1007, 0.9325, 0.7683], ["O", 0.11, 0.442, 0.5411], ["O", 0.209, 0.2589, 0.4679], ["O", 0.8935, 0.6716, 0.5286], ["Al", 0.3557, 0.6075, 0.7409], ["O", 0.5093, 0.1128, 0.7341], ["Mg", 0.3509, 0.6004, 0.9153], ["O", 0.3882, 0.3871, 0.4386], ["O", 0.48, 0.1883, 0.9412], ["O", 0.5124, 0.663, 0.6008], ["O", 0.0746, 0.8527, 0.819], ["O", 0.8491, 0.2684, 0.7518], ["Mg", 0.9854, 0.9362, 0.9345], ["O", 0.5375, 0.3656, 0.7516], ["Mg", 0.726, 0.227, 0.839], ["O", 0.8768, 0.3635, 0.9871], ["Mg", 0.8616, 0.5822, 0.798], ["O", 0.7102, 0.3244, 0.5984], ["O", 0.1305, 0.3864, 0.8702], ["Mg", 0.482, 0.5298, 0.5666], ["Al", 0.3537, 0.0738, 0.727], ["O", 0.9783, 0.7335, 0.6172], ["Mg", 0.6405, 0.6254, 0.6388], ["O", 0.2993, 0.7826, 0.4677], ["Mg", 0.6999, 0.2993, 0.5362], ["O", 0.268, 0.9997, 0.7652], ["Mg", 0.7819, 0.5567, 0.5072], ["O", 0.3634, 0.868, 0.9769], ["O", 0.0385, 0.8128, 0.8954], ["Al", 0.0318, 0.7007, 0.7179], ["Mg", 0.9984, 0.6753, 0.9272], ["Mg", 0.4055, 0.0805, 0.9003], ["O", 0.6621, 0.5288, 0.8848], ["O", 0.4683, 0.2863, 0.6752], ["O", 0.4799, 0.3886, 0.9749], ["Mg", 0.3756, 0.3322, 0.929], ["O", 0.7858, 0.5736, 0.6129], ["O", 0.4784, 0.6649, 0.952], ["Mg", 0.0222, 0.3209, 0.6517], ["Mg", 0.1956, 0.8195, 0.8659], ["Mg", 0.2343, 0.4271, 0.5887], ["O", 0.8766, 0.1671, 0.8169], ["O", 0.3385, 0.4655, 0.7103], ["O", 0.6322, 0.0958, 0.8103], ["O", 0.6558, 0.7701, 0.6688], ["Mg", 0.0407, 0.5898, 0.5191], ["Al", 0.8343, 0.3031, 0.7019], ["O", 0.9288, 0.4495, 0.8262], ["O", 0.3446, 0.2351, 0.8045], ["Mg", 0.8, 0.4437, 0.9078], ["O", 0.1873, 0.3616, 0.643], ["Mg", 0.8945, 0.1748, 0.9242], ["O", 0.1307, 0.6268, 0.4446], ["O", 0.911, 0.7676, 0.6964], ["O", 0.9139, 0.2009, 0.6714], ["O", 0.2686, 0.2012, 0.7194], ["O", 0.6149, 0.5359, 0.5257], ["Mg", 0.2999, 0.2461, 0.6628], ["Mg", 0.234, 0.5212, 0.6657], ["Mg", 0.3584, 0.9104, 0.5044], ["O", 0.5152, 0.5851, 0.743], ["Mg", 0.5676, 0.6786, 0.494], ["O", 0.3604, 0.5087, 0.521], ["Mg", 0.3047, 0.8371, 0.7318], ["O", 0.9273, 0.9496, 0.5332], ["Mg", 0.7019, 0.6659, 0.8506], ["Al", 0.5767, 0.4882, 0.7821], ["O", 0.0868, 0.5878, 0.6869], ["Mg", 0.2754, 0.0998, 0.5698], ["O", 0.8294, 0.0301, 0.952], ["Mg", 0.1321, 0.1243, 0.4936], ["O", 0.9861, 0.2013, 0.5127], ["O", 0.6561, 0.1487, 0.9838], ["Mg", 0.2767, 0.3666, 0.7582], ["O", 0.841, 0.4102, 0.5386], ["Mg", 0.2228, 0.2669, 0.8468], ["Mg", 0.5386, 0.7276, 0.7076], ["O", 0.2767, 0.2707, 0.5525], ["Mg", 0.3239, 0.6183, 0.8248], ["O", 0.1368, 0.6227, 0.8448], ["O", 0.9707, 0.5153, 0.9078], ["Mg", 0.1424, 0.1695, 0.7599], ["O", 0.8692, 0.8735, 0.4457], ["O", 0.9188, 0.4281, 0.6906], ["O", 0.0617, 0.9463, 0.6669], ["O", 0.5341, 0.5657, 0.4517], ["Al", 0.9518, 0.8491, 0.6519], ["Mg", 0.6786, 0.9577, 0.8483], ["O", 0.2558, 0.8383, 0.6136], ["Al", 0.0402, 0.5058, 0.857], ["Mg", 0.9854, 0.0617, 0.8439], ["Mg", 0.7878, 0.1775, 0.628], ["Al", 0.8854, 0.0987, 0.541], ["O", 0.0452, 0.2539, 0.9539], ["O", 0.2823, 0.2091, 0.9001], ["O", 0.6127, 0.8346, 0.7473]]}, "definitions": "The barrier for holes is the channel's valence edge less the insulator's, and that for electrons is the insulator's conduction edge less the channel's. By our own rule, the glass's valence edge passes over one filled level for every 20 anions, which in oxides usually puts it 0.2 to 0.7 eV under the highest, and with nitrogen can put it further. Its conduction edge passes over up to as many empty levels that are spread over fewer than ten atoms.", "run_times": ["r²SCAN and HSE06 on the channel's crystal in our DFT code (8 atoms): 44 s on 16 vCPUs (Intel Xeon).", "melt, quench and vibrations of the glass with PET-MAD, 6 runs (126 atoms): 2,616 to 4,400 s each on 4 vCPUs (AMD EPYC).", "r²SCAN relaxation of the glass in our DFT code, 6 runs (126 atoms): 61 to 354 s each on 16 vCPUs (AMD EPYC, Intel Xeon).", "levels of the glass in our DFT code, once with HSE06 and twice with dielectric-dependent PBE0, 6 runs (126 atoms): 252 to 393 s each on 16 vCPUs (AMD EPYC, Intel Xeon).", "melt and quench of the insulator on the channel with PET-MAD, 10 runs (272 atoms): 838 to 3,652 s each on 16 vCPUs (AMD EPYC, Intel Xeon).", "r²SCAN relaxation of the stack in our DFT code, 10 runs (272 atoms): 237 to 518 s each on 16 vCPUs (AMD EPYC, Intel Xeon)."]}